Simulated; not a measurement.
{"formula": "BiNiTe", "space_group": "Pmn2_1", "property": "optical response and colour of a metal", "method": {"name": "r²SCAN", "program": "dft", "known_error": "In our tests on 21 metals, its reflectance near 633 nm missed the measured one by 4 percentage points in the median, but by 19 to 28 in copper, TiN and AuAl₂, and in an earlier test by 38 in VN."}, "notes": ["The spectrum is that of independent particles, without local fields or spin–orbit coupling. The free electrons' damping isn't calculated, but taken as 0.1 eV. The transitions between bands are smeared by 0.1 eV, and their lifetimes, which would smooth peaks and dips, are left out.", "A reflectance is a flat surface's at normal incidence, and the colour is that of its mirror reflection in daylight. They and ε are means over polarisations. The film is free-standing and has that mean ε, and the sunlight is AM1.5G. The sphere is far smaller than the wavelength, and a value for a range is a mean over photon energy.", "The lowest plasmon is taken as the first energy at which ε₁ rises through zero with an ε₂ under 2, or under 5 if that zero is sharp. The strongest peak of energy loss can lie far higher. Over 8 eV ε₁ often grazes zero, so the plasmon can be many eV wide, and another zero could have counted. Its energy hasn't been tested against measurement."], "structure": {"cell": {"a": 4.006, "b": 5.421, "c": 6.447}, "sites": [["Bi", "2a", 0, 0.0197, 0], ["Ni", "2a", 0, 0.2691, 0.3599], ["Te", "2a", 0, 0.4711, 0.7211]], "relaxed_in": "r²SCAN", "starting_structure": "a calculated one from the Open Quantum Materials Database"}, "values": {"unscreened_plasma_energy_of_free_electrons_eV": 4.3, "least_unscreened_plasma_energy_over_polarisations_eV": 4.01, "polarisation_of_plasmon_and_onset": "along c", "lowest_plasmon_eV": 17.06, "interband_onset_eV": null, "reflectance_percent": {"450 nm": 57, "550 nm": 59, "633 nm": 57, "650 nm": 57}, "permittivity_at_633_nm": {"ε1": 0.63, "ε2": 26}, "interband_ε2": {"0.5 eV": 55, "0.75 eV": 29, "1 eV": 26, "1.25 eV": 29, "1.5 eV": 36, "2 eV": 26, "3 eV": 16, "5 eV": 6.3}, "colour_CIELAB": {"L*": 81, "a*": -1, "b*": 1, "C*": 2}, "sunlight_absorbed_by_an_opaque_piece_percent": 40, "daylight_through_a_10_nm_film_percent": 18, "width_of_hyperbolic_range_eV": 0.0, "absorption_of_a_small_sphere_in_water_um2_per_um3": {"400 to 700 nm": 13, "700 to 1350 nm": 4.3}, "mean_interband_ε2_from_800_to_2500_nm": 32}, "ground_state": {"method": "r²SCAN", "program": "dft", "energy_above_hull_meV_per_atom": 0, "magnetic_order": "none"}, "notes_on_the_results": {"notes": ["The free electrons' plasma energy is 4.30 eV (4.3 along a, 4.0 along b and 4.6 along c). The plasmon is given for light polarised along c, where the crystal conducts best. That polarisation's ε₁ first rises through zero at 1.05 eV, but with an ε₂ of 27 that is too damped to count as a plasmon. The lowest zero that is sharp, or has little loss, is the plasmon at 17.06 eV.", "Up to 8 eV, the mean ε₂ of the transitions between bands has local peaks of 57 at 0.4 eV and 37 at 1.4 eV. For light polarised along c, the ε₂ of the transitions between bands is already over 1 at 0.3 eV, the lowest energy that is looked at, so no onset is given. A clear window, in which it stays under 1 just above the plasmon, is looked for only where the plasmon lies under 5 eV.", "At 633 nm, by axis, ε is −0.93 + 25i along a, 1.6 + 31i along b and 1.2 + 23i along c. Depending on the polarisation, it reflects 58% along a, 59% along b and 55% along c, a contrast of 5 points by the unrounded values.", "The absorption of a small sphere of it in water has no strong, clear peak between 0.5 and 5 eV, but rises to 75 μm² per μm³ by 5 eV. The sphere's plasmon needs ε₁ near −3.5 and a small ε₂.", "From 1.79 eV to 2.15 eV, ε₁ is negative for one polarisation and positive for another, and that is the widest of several such stretches. But to count as hyperbolic it has to be larger in size than ε₂ in both, and no such range is 0.05 eV wide. Within that stretch it comes nearest at 1.85 eV, where ε is −0.15 + 24i along a, 2.1 + 28i along b and −1.7 + 23i along c.", "The remaining notes are on the crystal's structure and ground state.", "An estimate puts this formula's other structure higher. It rests on a stored DFT result in the DFT code's r²SCAN+rVV10, shifted by a fit to the scale of the DFT code's r²SCAN. Only the shift depends on a structure that a learned potential relaxed."]}, "run_times": {"this_property": ["r²SCAN single point with independent-particle optics (6 atoms, 420 k-points, 210-point k-mesh for the optics, 100 bands, k·p interpolation between the k-points): 96 s on 4 vCPUs (AMD EPYC)."]}}